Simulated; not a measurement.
{"formula": "RhF3", "space_group": "R-3c", "property": "self-trapping of a carrier as a small polaron", "of": {"carrier": "hole"}, "method": {"name": "r²SCAN supercell at one k-point, searched from several distortions in PBEsol, with the carrier's self-interaction avoided by taking its energy from an orbital of the distorted, neutral cell and its forces from a run with a twentieth of it", "program": "VASP 6.6.1, with our DFT code for the permittivities", "known_error": "In 34 cases in oxides and halides, of which only three were free holes, it agreed with measurement on whether a carrier traps itself."}, "notes": ["The remaining notes are on the crystal's structure and ground state.", "In our tests on compounds of Rh, Ir, Pd, Pt or Au with oxygen or a halogen, the gap in r²SCAN was typically 30 to 50% narrower than HSE06's, which may itself be too wide."], "caution": "Some of these results are doubtful; see the notes after them.", "structure": {"cell": {"a": 4.884, "c": 13.603}, "sites": [["Rh", "6b", 0, 0, 0], ["F", "18e", 0.3344, 0, 0.25]], "relaxed_in": "r²SCAN", "starting_structure": "a measured one from the Crystallography Open Database"}, "values": {"trapping_energy_eV": 0.0}, "ground_state": {"method": "r²SCAN", "program": "our DFT code", "energy_above_hull_meV_per_atom": 0, "magnetic_order": "none"}, "notes_on_the_results": {"notes": ["The supercell has 64 atoms, and its images lie 9.8 Å apart. In that cell, at one mean-value k-point, away from Γ, VASP relaxed five starting distortions with PBEsol, in which none bound the hole, and then the likeliest of them with r²SCAN. In r²SCAN, at that k-point, the undistorted cell's highest filled orbital is 79% on Rh and 21% on F, counting only what lies within spheres about the atoms.", "No self-trapped hole was found. From the likeliest starting structure it spread too far to count as localised in both functionals, even when the forces that it exerts on the atoms were artificially increased. So the trapping energy is given as 0. A large polaron, wider than the cell, isn't ruled out.", "A starting distortion around a single atom was calculated for Rh and F. Much of the valence-band top lies on Rh."]}, "run_times": {"this_property": ["Our DFT code, r²SCAN single point (8 atoms, 100 k-points): 7 s on 4 vCPUs (AMD EPYC).", "Our DFT code, r²SCAN DFPT Γ-point phonons, permittivity and Born charges with their ground state (8 atoms, 196 k-points, further k-points of its own for the field's response): 19 s on 16 vCPUs (AMD EPYC).", "pydefect, finite-size charge corrections, 3 runs: 2 s each on 4 vCPUs (Intel Xeon), summing to 6 s."]}}